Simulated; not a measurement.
{"material": "amorphous Sn₄₅Ga₂₈Si₂₀Hf₇ oxide", "family": "amorphous oxide semiconductors", "design": {"base": "Sn", "second": "Si", "second_percent": 20, "third": "Hf", "third_percent": 7, "fourth": "Ga", "fourth_percent": 28}, "nominal_atomic_percent": {"Ga": 9.79, "Hf": 2.45, "O": 65.03, "Si": 6.99, "Sn": 15.73}, "method": "One cell of this glass, which learned potentials quenched from the melt and DFT then relaxed. One cell's values scatter about the glass's. Springs kept the hot anions from pairing. So fast a quench leaves more disorder than a real glass has, and the composition may really crystallise or unmix. VASP then calculated the cells in r²SCAN+rVV10 at one k-point, without spin. A cell counts as relaxed if no force is over 0.15 eV/Å. A learned potential proposes how the ions follow a strain or a field, and directions in which it slides are pinned. That can leave one cell's modulus a fifth too high. The moduli are Voigt's averages, an upper bound. Neighbours are counted within 1.32 times the cation's usual distance to its three nearest anions, and their means are over the cations. The mean bond length averages each kind of bond's median. The formation energy is from the elements' crystals and molecules, whose runs had their own cutoff and k-meshes, with no correction. The electrons' responses are plain r²SCAN's. The spectrum is of independent electrons on a finer mesh, with the empty bands raised by HSE06's shift. Tauc's line is fitted where α is 30,000 to 200,000 per cm, and no gap is given where it ends well below the cells' lowest transitions. The index is at 633 nm, from ε∞ in a finite field, with that spectrum's dispersion.", "check_against_measurements": {"summary": "Against measurements on dense films and bulk glasses of oxides and oxynitrides, this method's mean error, and its root-mean-square error in a change, were: density 1% low and 5% (45 cases); Young's modulus 18% low and 21% (29 cases); index 1% high and 3% (34 cases); dielectric constant κ 3% low and 37% (76 cases); Tauc gap 13% low and 23% (31 cases, and 1 with no value). Over amorphous materials of all sorts, they were 1% high and 2% for 50 bond lengths, and 1% high and 13% for 53 coordination numbers. No formation energy or thermal conductivity was compared.", "properties": {"density": {"bar": "met", "least_change_taken_as_resolved": "12%"}, "Young's modulus": {"bar": "missed, with an error in a change of 21% (23% among films), against a bar of 11% and 64% for predicting no change", "least_change_taken_as_resolved": "26%"}, "refractive index": {"bar": "missed, with an error in a change of 4.1% among films, against a bar of 3.5% and 19% for predicting no change", "least_change_taken_as_resolved": "7%"}, "dielectric constant κ": {"bar": "missed, with an error in a change of 37% (45% among films), against a bar of 15% and 90% for predicting no change", "least_change_taken_as_resolved": "57%"}, "mean bond length": {"bar": "missed, with an error in a change of 2.7% among films, against a bar of 2% and 22% for predicting no change", "least_change_taken_as_resolved": "4%"}, "mean coordination number": {"bar": "missed, with an error in a change of 13% (15% among films), against a bar of 10% and 69% for predicting no change", "least_change_taken_as_resolved": "17%"}}}, "atoms_in_the_cell": {"Ga": 10, "Hf": 3, "O": 67, "Si": 7, "Sn": 16}, "density_g_per_cm3": 5.379, "youngs_modulus_gpa": 90.075, "mean_coordination": 5.194, "mean_bond_length_angstrom": 1.961, "formation_energy_ev_per_atom": -2.164, "static_dielectric_constant": 11.365, "refractive_index": 1.862, "bulk_modulus_gpa": 63.344, "shear_modulus_gpa": 35.659, "electronic_dielectric_constant": 3.36, "hse06_gap_between_levels_at_gamma_ev": 3.413, "failures": [], "structure_from_the_learned_potential": {"cubic_cell_side_angstrom": 11.116, "positions_angstrom": {"Ga": [[3.124, 7.673, 0.169], [3.184, 3.244, 5.424], [6.198, 8.469, 1.646], [9.065, 9.023, 7.216], [6.252, 2.166, 5.921], [8.266, 10.517, 0.837], [3.386, 0.555, 4.783], [6.607, 10.061, 6.545], [10.636, 0.033, 8.273], [6.949, 4.012, 8.966]], "Hf": [[3.752, 3.841, 10.221], [1.139, 8.875, 5.628], [7.404, 6.057, 3.3]], "O": [[4.777, 10.528, 4.347], [1.057, 10.422, 7.396], [2.622, 5.839, 0.201], [4.836, 7.418, 0.683], [4.083, 6.489, 5.164], [2.649, 1.667, 3.42], [4.896, 4.293, 1.005], [7.437, 9.197, 10.936], [7.465, 9.558, 8.144], [3.362, 6.844, 7.716], [5.394, 8.633, 9.351], [8.039, 2.59, 6.032], [1.721, 10.679, 4.569], [2.022, 4.904, 9.172], [5.764, 6.124, 7.208], [7.833, 9.734, 2.531], [7.951, 9.987, 5.311], [7.224, 6.89, 1.33], [0.434, 1.728, 8.449], [7.143, 1.18, 4.322], [0.808, 7.792, 7.62], [5.889, 7.684, 3.436], [7.955, 5.065, 7.685], [5.455, 8.671, 6.454], [5.925, 0.581, 6.904], [11.11, 2.63, 3.283], [3.388, 4.584, 6.72], [8.935, 2.985, 8.715], [3.805, 10.868, 8.415], [7.289, 4.286, 2.374], [4.707, 2.305, 4.983], [1.861, 8.547, 1.181], [3.068, 9.122, 6.209], [6.348, 0.062, 9.82], [0.187, 4.407, 10.971], [2.602, 1.588, 6.171], [5.475, 2.539, 10.393], [9.243, 0.097, 7.135], [10.591, 2.206, 5.793], [7.454, 4.324, 10.756], [7.155, 5.528, 5.19], [2.657, 8.097, 3.749], [10.259, 8.977, 5.766], [0.248, 8.764, 3.452], [3.401, 2.282, 8.872], [5.297, 1.925, 2.196], [1.208, 6.371, 2.606], [10.98, 4.562, 7.861], [10.004, 11.114, 3.852], [0.777, 10.701, 10.018], [7.546, 1.055, 1.34], [8.21, 7.455, 6.749], [3.551, 4.335, 3.675], [2.693, 8.549, 9.682], [9.976, 4.545, 5.055], [0.398, 6.905, 10.211], [10.018, 9.389, 8.817], [1.426, 4.017, 5.068], [5.329, 10.057, 1.684], [5.271, 5.166, 9.595], [10.357, 1.571, 10.901], [1.288, 6.674, 5.582], [5.988, 2.953, 7.782], [8.933, 7.211, 3.542], [1.071, 0.418, 1.423], [10.022, 10.253, 0.694], [2.685, 2.959, 0.518]], "Si": [[11.048, 3.382, 4.705], [4.275, 5.957, 6.705], [1.41, 8.001, 2.61], [1.228, 5.561, 10.515], [7.293, 6.18, 6.648], [0.009, 0.217, 0.239], [6.657, 9.617, 9.572]], "Sn": [[5.266, 1.289, 8.768], [0.74, 0.769, 3.292], [0.694, 8.702, 9.402], [9.294, 9.089, 3.911], [2.212, 0.891, 7.977], [10.657, 3.1, 9.673], [1.387, 5.862, 7.459], [9.367, 3.815, 6.866], [8.934, 0.88, 5.329], [3.623, 2.978, 2.214], [3.939, 8.824, 8.031], [4.489, 8.498, 4.662], [6.234, 0.2, 2.869], [6.689, 2.904, 1.014], [6.021, 5.814, 0.21], [2.305, 5.803, 4.132]]}}, "structure_relaxed_by_dft": {"cubic_cell_side_angstrom": 11.075, "positions_angstrom": {"Ga": [[3.144, 7.663, 0.172], [3.139, 3.229, 5.386], [6.229, 8.446, 1.633], [9.05, 8.947, 7.23], [6.219, 2.177, 5.896], [8.286, 10.479, 0.823], [3.391, 0.566, 4.783], [6.596, 10.014, 6.506], [10.576, 0.051, 8.218], [6.918, 3.977, 8.946]], "Hf": [[3.729, 3.857, 10.175], [1.131, 8.885, 5.62], [7.39, 6.021, 3.295]], "O": [[4.772, 10.483, 4.331], [1.042, 10.4, 7.344], [2.635, 5.819, 0.213], [4.848, 7.385, 0.704], [4.055, 6.46, 5.148], [2.626, 1.695, 3.425], [4.874, 4.282, 0.99], [7.422, 9.149, 10.908], [7.443, 9.499, 8.119], [3.338, 6.808, 7.705], [5.377, 8.581, 9.335], [8.01, 2.582, 6.02], [1.722, 10.646, 4.552], [2.003, 4.88, 9.162], [5.732, 6.094, 7.192], [7.812, 9.683, 2.499], [7.894, 9.965, 5.225], [7.252, 6.849, 1.324], [0.415, 1.741, 8.418], [7.115, 1.211, 4.275], [0.791, 7.779, 7.626], [5.896, 7.639, 3.431], [7.922, 5.046, 7.671], [5.446, 8.614, 6.428], [5.901, 0.574, 6.869], [11.027, 2.625, 3.231], [3.342, 4.557, 6.703], [8.885, 2.955, 8.7], [3.793, 10.824, 8.376], [7.239, 4.247, 2.376], [4.673, 2.288, 4.947], [1.844, 8.533, 1.156], [3.061, 9.078, 6.186], [6.34, 0.06, 9.782], [0.171, 4.391, 10.964], [2.582, 1.586, 6.172], [5.491, 2.546, 10.331], [9.174, 0.097, 7.091], [10.554, 2.187, 5.746], [7.458, 4.306, 10.729], [7.106, 5.468, 5.173], [2.653, 8.073, 3.718], [10.209, 8.956, 5.758], [0.244, 8.752, 3.444], [3.386, 2.277, 8.856], [5.258, 1.895, 2.154], [1.182, 6.355, 2.588], [10.933, 4.553, 7.843], [9.96, 0.007, 3.81], [0.834, 10.682, 9.974], [7.545, 1.048, 1.327], [8.176, 7.415, 6.699], [3.541, 4.345, 3.646], [2.692, 8.52, 9.643], [9.908, 4.538, 5.031], [0.385, 6.889, 10.221], [9.978, 9.374, 8.823], [1.396, 4.014, 5.008], [5.29, 10.008, 1.672], [5.259, 5.156, 9.559], [10.321, 1.548, 10.878], [1.275, 6.672, 5.574], [5.938, 2.951, 7.731], [8.918, 7.175, 3.551], [1.121, 0.41, 1.425], [10.045, 10.175, 0.682], [2.669, 2.96, 0.503]], "Si": [[10.978, 3.376, 4.656], [4.245, 5.92, 6.687], [1.396, 7.987, 2.588], [1.219, 5.544, 10.518], [7.253, 6.14, 6.622], [0.057, 0.21, 0.241], [6.638, 9.569, 9.547]], "Sn": [[5.246, 1.278, 8.729], [0.735, 0.779, 3.282], [0.688, 8.68, 9.416], [9.259, 9.054, 3.9], [2.195, 0.891, 7.978], [10.6, 3.091, 9.662], [1.378, 5.855, 7.448], [9.332, 3.804, 6.848], [8.885, 0.882, 5.286], [3.608, 2.98, 2.2], [3.934, 8.785, 8.002], [4.482, 8.458, 4.638], [6.207, 0.194, 2.847], [6.671, 2.881, 1.003], [6.025, 5.788, 0.216], [2.28, 5.796, 4.117]]}}, "run_times": ["melt and quench on the learned potential PET-MAD-S 1.6 (with VASP's single points, to correct its pressure), 6 runs (100 to 103 atoms): 2,214 to 4,654 s each on 16 vCPUs (AMD EPYC, Intel Xeon).", "r²SCAN+rVV10 relaxation in VASP, 6 runs (100 to 103 atoms): 617 to 1,129 s each on 16 vCPUs (AMD EPYC, Intel Xeon).", "r²SCAN response to a field in VASP, 4 runs (100 to 103 atoms): 1,318 to 2,853 s each on 16 vCPUs (AMD EPYC, Intel Xeon).", "r²SCAN+rVV10 force constants in VASP, 4 runs (100 to 103 atoms): 1,330 to 2,381 s each on 16 vCPUs (AMD EPYC, Intel Xeon).", "r²SCAN+rVV10 elastic constants in VASP, 6 runs (100 to 103 atoms): 1,872 to 4,043 s each on 16 vCPUs (AMD EPYC).", "HSE06 levels in VASP, 4 runs (100 to 103 atoms): 266 to 354 s each on 16 vCPUs (AMD EPYC).", "r²SCAN optical spectrum in VASP, 4 runs (100 to 103 atoms): 1,853 to 2,869 s each on 16 vCPUs (AMD EPYC).", "r²SCAN response to a field in VASP (again, by damped steps, as the Born charges had missed their sum rule) (103 atoms): 8,280 s on 16 vCPUs (AMD EPYC)."]}